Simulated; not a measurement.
{"formula": "ZnV2O6", "space_group": "C2/m", "property": "vacancy", "of": {"defect": "Zn vacancy", "charge": 0}, "method": {"name": "r²SCAN supercell, relaxed in a fixed cell", "program": "dft", "known_error": "In 25 pure metals the vacancy's energy was 0.3 eV from the measured one on average and up to 1.1 eV off, and five vacancies other than O's in compounds with a gap were 0.2 to 1.1 eV too low; no alloy or metallic compound was checked, and of magnetic compounds only two oxides, whose O vacancies were 0.3 and 0.9 eV too high."}, "notes": ["It is in a supercell of 81 atoms that repeats every 10.0 Å.", "In the compound the chemical potential of Zn is at most its element's, and wherever it is lower, the vacancy costs less by as much.", "Only the neutral defect was calculated, though in a crystal with a gap a charged one may cost less.", "The remaining notes are on the crystal's structure and ground state.", "A measured crystal that otherwise matches it is reported with a distortion to a lower symmetry, which the calculated one lacks.", "In our tests on thirteen oxides of pentavalent V, the gap in r²SCAN was from 13% narrower than the measured one to 30% wider, and more often wider."], "caution": "Some of these results are doubtful; see the notes after them.", "values": {"formation_energy_with_its_atom_put_in_its_element_eV": 6.54, "element_as": "hcp Zn (space group P6_3/mmc)", "change_of_net_moment_muB": 0.0}, "structure": {"cell": {"a": 9.265, "b": 3.478, "c": 6.632, "beta": 110.34}, "sites": [["Zn", "2a", 0, 0, 0], ["V", "4i", 0.1958, 0, 0.6607], ["O", "4i", 0.0379, 0, 0.7276], ["O", "4i", 0.3059, 0, 0.4325], ["O", "4i", 0.3458, 0, 0.8888]], "relaxed_in": "r²SCAN", "starting_structure": "a calculated one from the Materials Project"}, "ground_state": {"method": "r²SCAN", "program": "dft", "energy_above_hull_meV_per_atom": 5, "magnetic_order": "none"}, "notes_on_the_results": {"notes": ["With no atom moved, it would take 7.65 eV in a run without spin, and perhaps far less with spin. In the unrelaxed cell, electrons or holes crowd the bands, for which our own rough estimate has taken 0.12 eV off. Without such corrections, relaxing gains 1.23 eV.", "Relaxing moves the nearest atoms: 6 O by between 0.41 Å inwards and 0.32 Å outwards. That counts only the distance from the site, and the whole move is up to 1.22 Å. The distances that shorten by 0.4 Å or more, to under 3.6 Å, are 1 O–O from 2.96 to 1.39 Å, 1 O–V from 3.59 to 2.89 Å, 1 O–V from 4.31 to 2.94 Å, 1 O–Zn from 3.99 to 3.38 Å, 1 O–O from 3.39 to 2.98 Å, 1 O–O from 3.75 to 3.14 Å and 4 more, which may include new bonds. One further O atom moves by 0.7 Å.", "The crystal's gap in r²SCAN is 2.62 eV, and the vacancy leaves 2.0 empty states in it, about 2.1 eV above the valence band. Further empty levels lie down to about 0.2 eV under the conduction band.", "A learned potential (PET-OMat) gave DFT its first guess, and found no other low minimum by pushing the atoms around this vacancy. Four further starting structures for DFT had a new bond between two of the vacancy's anions. One of those gave the lowest form. Also relaxed: the same site from its first guess, 0.11 eV higher (its largest move is O's 0.29 Å); the same site from a starting structure with bonded anions, 0.19 eV higher (its largest move is O's 1.25 Å and its shortest new contact is O–O at 1.40 Å); the same site from a starting structure with bonded anions, 0.84 eV higher (its largest move is O's 1.24 Å, its shortest new contact is O–O at 1.36 Å and its highest filled level lies about 0.6 eV above the valence band); the same site from a starting structure with bonded anions, 1.18 eV higher."]}, "run_times": {"this_property": ["The learned potential PET-OMat, relaxations of a supercell with a vacancy (80 atoms, 1 defect position): 1.8 min on 16 vCPUs (AMD EPYC).", "r²SCAN relaxation in a fixed cell, 7 runs (8 k-points): from 29 s (80 atoms, 6 steps) to 83 s (80 atoms, spin-polarised, 5 steps) on 16 vCPUs (AMD EPYC), summing to 7.4 min.", "r²SCAN single point, 14 runs (80 atoms): from 17 s (8 k-points) to 93 s (3×3×3 k-mesh, spin-polarised) on 16 vCPUs (AMD EPYC), summing to 11 min.", "r²SCAN single point, 2 runs (9 atoms): 9 s (72 k-points) and 18 s (243 k-points) on 4 vCPUs (AMD EPYC).", "Together these used 5.3 vCPU-hours.", "Its runs, timed or not, include those on the perfect crystal, but not any shared ones behind its element's energy."]}}